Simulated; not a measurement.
{"material": "amorphous SiO₂/largely crystalline HfO₂ with an oxide layer of 50% Be and 50% Cs", "family": "dipole layers between amorphous silica and largely crystalline hafnia", "design": {"dopant": "Cs", "codopant": "Be", "share": 50}, "added_cations_1e14_per_cm2": {"Be": 3.63, "Cs": 3.63}, "method": "Learned potentials made this structure. NEP89 quenched the two films, and PET-MAD relaxed them, and then, with every mass set to 25 u, melted the middle of the stack at 5000 K, held it at 3200 K for 4.5 ps, cooled it to 1400 K in 9 ps and then to 100 K, and relaxed it. r²SCAN at 500 eV (PAW, Γ point, dipole correction) then relaxed it for up to 12 steps, towards 0.12 eV/Å. Atoms tagged 0 stayed where the potentials put them, and those tagged 2 moved as one body. The undoped stacks' and crystalline oxides' values were calculated beforehand in the DFT code, with the same PAW files. A threshold shift is the vacuum step of a blank, which is the same stack with a layer of HfO₂, less this stack's.", "check_against_measurements": "This method missed its check: for six elements, differences between mean shifts were 0.32 V off, where 0.25 was allowed and predicting no change gives 0.44. That supports a large change's direction, and not its size. The other quantities are unchecked. No measured shift was compared for Be. No measured shift was compared for Cs.", "limits": "There is no silicon channel, gate metal or fixed charge, and the layer was put at the interface by hand. The potentials have no explicit long-range electrostatics. PET-MAD's energies favour large dipoles more than r²SCAN's do, so it probably exaggerates differences between layers. The slab's free faces can set its gap. The melt's height is fixed by an assumed volume for each oxide, which the added thickness mostly repeats.", "note": "This is one small glass. Its step scatters from glass to glass by 0.6 to 1.2 V, depending on the layer, so only the mean of many is a prediction. A state's shares are as the DFT code divides it among the atoms, and another division would give other shares.", "zero_of_the_shifts": "The blank only adds HfO₂ to HfO₂, which should shift nothing, yet its vacuum step lies 0.26 ± 0.05 V from that of the stack with no layer, for an unknown cause. So the zero of these shifts is unsure by about that much, and those from the blank were mostly more negative than the measured ones.", "threshold_shift_of_all_cells_V": {"mean": -1.373, "standard_error": 0.101, "cells": 124, "mean_from_the_stack_with_no_layer": -1.105}, "r2SCAN": {"vacuum_step_hafnia_less_silica_eV": -0.948, "slab_gap_eV": 4.294, "highest_filled_state_shares": {"Si": 0.0, "O": 0.94, "Hf": 0.03, "Be": 0.02, "Cs": 0.0}, "lowest_empty_state_shares": {"Si": 0.04, "O": 0.47, "Hf": 0.3, "Be": 0.02, "Cs": 0.15}, "threshold_shift_V": -0.835, "largest_force_left_eV_per_angstrom": 0.114, "dopants": {"Be": {"effective_coordination_number": 2.95, "oxygen_bond_angstrom": 1.534, "share_of_its_oxygens_on_Si": 0.83, "share_of_its_oxygens_on_Hf": 0.33}, "Cs": {"effective_coordination_number": 5.86, "oxygen_bond_angstrom": 3.084, "share_of_its_oxygens_on_Si": 0.7, "share_of_its_oxygens_on_Hf": 0.35}}, "Si_O_Si_bridges": 41, "oxygens_on_one_Si": 14, "O_O_bonds": 0}, "structure_from_the_learned_potentials": {"cell_angstrom": [10.5, 10.5, 29.0], "elements": "Si Si Si O O Si O Si O O O O O Si O Si O Si O O O Si O O Si O O O O O Si Si Si O Si Si O Si O O O O Si O Si O O O O O Si Si O O O Si Si O O O Si O O Si O O O O O O O O O O Hf O Hf Hf Hf O O Hf O O O O O O Hf Hf O Hf Hf O O Hf Hf O O Hf Hf Hf O O O Hf O Hf O Hf Hf O O O O O Hf O O Hf O O O O O O O O O O Hf O O O O O Hf O O Hf O O O Hf Be O Cs Cs Cs Cs Be Be Be O O O O O", "tags": "01111111100001010101110111110010001100111110011111000000000100001001011121112222112112211221212212122121211122121112112211112121121122212122222111111111111111", "positions_angstrom": [[6.223, 4.49, 6.531], [6.176, 4.359, 9.642], [8.443, 2.518, 10.434], [3.358, 1.169, 12.718], [5.838, 9.374, 15.482], [1.311, 5.843, 10.551], [2.102, 7.264, 10.292], [9.76, 8.577, 16.055], [8.344, 8.814, 15.245], [4.187, 0.811, 5.88], [7.568, 8.087, 5.982], [6.368, 3.982, 8.059], [7.666, 4.291, 5.783], [5.207, 7.828, 12.309], [9.73, 7.758, 7.463], [3.658, 10.483, 11.669], [4.166, 2.169, 8.075], [7.1, 0.897, 12.239], [9.373, 4.705, 7.718], [8.481, 1.813, 11.926], [2.458, 6.651, 15.405], [3.037, 7.314, 16.781], [4.89, 8.663, 6.336], [2.395, 8.674, 17.29], [6.982, 9.128, 14.405], [6.919, 5.742, 9.816], [8.209, 7.679, 10.689], [6.99, 0.028, 10.849], [3.679, 10.112, 8.174], [10.27, 10.38, 7.191], [7.481, 0.144, 9.279], [9.988, 9.17, 8.205], [6.169, 7.696, 6.791], [6.127, 0.39, 8.356], [6.89, 7.342, 9.888], [3.937, 4.934, 11.853], [9.416, 6.224, 5.434], [9.2, 7.764, 5.929], [9.728, 3.426, 10.132], [2.389, 5.014, 11.44], [2.32, 9.872, 11.006], [1.055, 4.963, 9.201], [1.386, 8.722, 10.356], [8.571, 9.499, 8.882], [10.389, 3.931, 8.73], [4.359, 9.22, 12.462], [8.395, 1.483, 9.21], [7.039, 3.294, 10.491], [10.383, 6.155, 11.206], [7.454, 10.41, 13.486], [9.216, 4.729, 6.087], [3.746, 9.859, 6.554], [6.428, 7.874, 8.415], [5.076, 3.48, 5.926], [2.205, 9.547, 6.014], [0.645, 10.102, 5.858], [0.906, 2.618, 6.188], [0.977, 9.071, 8.825], [0.717, 1.18, 5.386], [4.778, 4.452, 10.516], [3.995, 2.358, 6.454], [5.842, 6.102, 6.493], [2.51, 2.918, 6.062], [4.596, 0.791, 8.837], [4.43, 0.738, 10.43], [0.59, 2.769, 7.808], [10.373, 3.712, 5.512], [0.046, 8.734, 11.236], [10.183, 8.895, 5.163], [6.464, 7.933, 13.374], [5.897, 1.834, 12.693], [4.476, 6.359, 12.517], [9.814, 4.654, 22.015], [8.05, 0.68, 20.206], [8.056, 4.703, 18.724], [4.34, 4.57, 16.16], [1.065, 0.519, 22.308], [6.314, 8.427, 23.405], [2.81, 3.181, 23.407], [6.314, 9.901, 22.016], [3.356, 3.66, 18.797], [9.825, 2.067, 19.699], [6.313, 1.929, 21.822], [1.017, 0.714, 20.163], [6.474, 8.758, 17.998], [4.562, 1.884, 23.78], [1.064, 1.889, 23.78], [6.856, 0.97, 17.977], [6.423, 1.976, 19.635], [9.814, 3.183, 23.408], [2.815, 9.904, 22.022], [0.99, 4.626, 18.366], [6.311, 3.18, 23.407], [10.324, 7.253, 15.38], [1.064, 7.137, 23.781], [9.817, 8.432, 23.409], [9.836, 7.326, 19.663], [2.814, 1.931, 21.822], [2.682, 6.219, 18.014], [4.564, 0.517, 22.307], [4.561, 5.766, 22.301], [8.034, 9.94, 18.537], [6.317, 7.178, 21.818], [4.632, 7.332, 16.809], [8.06, 1.884, 23.779], [1.023, 10.043, 18.053], [8.092, 8.482, 19.952], [2.725, 1.964, 19.654], [8.065, 7.134, 23.774], [1.063, 5.77, 22.305], [6.185, 7.503, 19.658], [1.06, 4.331, 23.834], [6.19, 3.589, 18.396], [1.015, 3.232, 19.797], [1.044, 5.177, 14.062], [4.562, 4.325, 23.828], [2.674, 4.584, 15.024], [1.034, 8.549, 19.54], [9.82, 1.933, 21.824], [2.814, 8.43, 23.407], [4.437, 8.534, 19.782], [6.535, 6.055, 18.233], [4.586, 1.194, 20.086], [4.537, 6.009, 20.048], [8.062, 4.327, 23.83], [8.168, 5.974, 20.234], [9.816, 9.904, 22.021], [1.085, 6.012, 20.141], [8.088, 3.215, 20.074], [6.313, 4.651, 22.015], [2.822, 7.45, 19.781], [9.748, 0.634, 18.221], [4.565, 7.132, 23.774], [2.812, 7.181, 21.82], [9.824, 7.183, 21.821], [9.821, 5.898, 18.236], [8.062, 5.766, 22.303], [9.459, 8.521, 17.703], [2.811, 4.653, 22.019], [8.063, 0.516, 22.308], [4.566, 9.574, 23.832], [8.062, 9.576, 23.833], [1.066, 9.579, 23.837], [4.704, 4.977, 18.06], [4.439, 2.286, 12.766], [3.96, 3.81, 13.085], [9.001, 2.017, 15.764], [4.505, 1.378, 16.134], [0.441, 0.282, 13.167], [8.525, 5.411, 13.204], [9.653, 7.506, 11.032], [5.643, 8.499, 16.747], [0.948, 6.463, 14.834], [5.631, 7.845, 10.772], [9.661, 3.459, 18.103], [2.359, 0.955, 17.962], [0.237, 9.875, 16.036], [1.583, 4.007, 16.529]]}, "structure_after_r2SCAN": {"cell_angstrom": [10.5, 10.5, 29.0], "elements": "Si Si Si O O Si O Si O O O O O Si O Si O Si O O O Si O O Si O O O O O Si Si Si O Si Si O Si O O O O Si O Si O O O O O Si Si O O O Si Si O O O Si O O Si O O O O O O O O O O Hf O Hf Hf Hf O O Hf O O O O O O Hf Hf O Hf Hf O O Hf Hf O O Hf Hf Hf O O O Hf O Hf O Hf Hf O O O O O Hf O O Hf O O O O O O O O O O Hf O O O O O Hf O O Hf O O O Hf Be O Cs Cs Cs Cs Be Be Be O O O O O", "tags": "01111111100001010101110111110010001100111110011111000000000100001001011121112222112112211221212212122121211122121112112211112121121122212122222111111111111111", "positions_angstrom": [[6.223, 4.49, 6.531], [6.223, 4.372, 9.626], [8.439, 2.497, 10.422], [3.41, 1.078, 12.734], [5.789, 9.09, 15.299], [1.284, 5.837, 10.539], [2.081, 7.254, 10.301], [9.776, 8.252, 15.768], [8.327, 8.609, 15.074], [4.187, 0.811, 5.88], [7.568, 8.087, 5.982], [6.368, 3.982, 8.059], [7.666, 4.291, 5.783], [5.172, 7.712, 12.22], [9.73, 7.758, 7.463], [3.678, 10.422, 11.647], [4.166, 2.169, 8.075], [7.108, 0.814, 12.197], [9.373, 4.705, 7.718], [8.482, 1.743, 11.891], [2.388, 6.297, 15.132], [3.016, 6.944, 16.492], [4.89, 8.663, 6.336], [2.404, 8.314, 17.008], [6.97, 8.929, 14.252], [7.055, 5.708, 9.777], [8.187, 7.715, 10.7], [6.978, -0.029, 10.808], [3.679, 10.112, 8.174], [10.27, 10.38, 7.191], [7.479, 0.136, 9.255], [9.988, 9.17, 8.205], [6.169, 7.696, 6.791], [6.127, 0.39, 8.356], [6.91, 7.304, 9.866], [3.915, 4.887, 11.754], [9.416, 6.224, 5.434], [9.2, 7.764, 5.929], [9.72, 3.413, 10.123], [2.37, 4.957, 11.355], [2.327, 9.855, 10.987], [1.031, 4.988, 9.171], [1.373, 8.713, 10.357], [8.571, 9.499, 8.882], [10.389, 3.931, 8.73], [4.389, 9.14, 12.385], [8.382, 1.479, 9.188], [7.038, 3.277, 10.491], [10.361, 6.162, 11.201], [7.403, 10.276, 13.41], [9.216, 4.729, 6.087], [3.746, 9.859, 6.554], [6.428, 7.874, 8.415], [5.076, 3.48, 5.926], [2.205, 9.547, 6.014], [0.645, 10.102, 5.858], [0.906, 2.618, 6.188], [0.977, 9.071, 8.825], [0.717, 1.18, 5.386], [4.803, 4.504, 10.429], [3.995, 2.358, 6.454], [5.842, 6.102, 6.493], [2.51, 2.918, 6.062], [4.596, 0.791, 8.837], [4.428, 0.738, 10.429], [0.59, 2.769, 7.808], [10.373, 3.712, 5.512], [0.036, 8.742, 11.239], [10.183, 8.895, 5.163], [6.488, 7.764, 13.196], [5.935, 1.779, 12.667], [4.393, 6.291, 12.479], [9.788, 4.197, 21.708], [8.019, 0.234, 19.9], [8.027, 4.264, 18.44], [4.283, 4.203, 15.878], [1.039, 0.062, 22.001], [6.288, 7.971, 23.098], [2.784, 2.724, 23.1], [6.288, 9.445, 21.708], [3.237, 3.291, 18.5], [9.788, 1.631, 19.398], [6.287, 1.472, 21.515], [1.002, 0.269, 19.84], [6.468, 8.305, 17.726], [4.536, 1.428, 23.473], [1.037, 1.433, 23.473], [6.844, 0.529, 17.672], [6.393, 1.524, 19.329], [9.787, 2.726, 23.1], [2.789, 9.447, 21.714], [0.988, 4.179, 18.099], [6.284, 2.723, 23.1], [10.255, 6.949, 14.992], [1.038, 6.681, 23.474], [9.79, 7.975, 23.102], [9.836, 6.891, 19.358], [2.788, 1.475, 21.515], [2.656, 5.841, 17.708], [4.537, 0.061, 22.0], [4.535, 5.309, 21.993], [8.03, 9.499, 18.236], [6.29, 6.721, 21.511], [4.609, 6.952, 16.492], [8.033, 1.428, 23.471], [1.022, 9.652, 17.79], [8.101, 8.044, 19.652], [2.688, 1.56, 19.359], [8.038, 6.678, 23.467], [1.037, 5.314, 21.997], [6.189, 7.051, 19.359], [1.033, 3.875, 23.526], [6.114, 3.145, 18.121], [0.97, 2.792, 19.539], [0.954, 4.791, 13.819], [4.536, 3.869, 23.521], [2.606, 4.24, 14.764], [1.026, 8.114, 19.25], [9.793, 1.477, 21.516], [2.788, 7.973, 23.1], [4.439, 8.09, 19.496], [6.508, 5.608, 17.92], [4.547, 0.781, 19.764], [4.514, 5.571, 19.736], [8.036, 3.87, 23.522], [8.124, 5.542, 19.926], [9.79, 9.447, 21.713], [1.075, 5.571, 19.835], [8.048, 2.775, 19.77], [6.286, 4.194, 21.708], [2.812, 7.034, 19.491], [9.719, 0.211, 17.919], [4.539, 6.676, 23.467], [2.786, 6.724, 21.513], [9.798, 6.727, 21.514], [9.798, 5.464, 17.941], [8.036, 5.309, 21.996], [9.498, 8.103, 17.407], [2.784, 4.197, 21.711], [8.037, 0.059, 22.0], [4.54, 9.118, 23.525], [8.036, 9.119, 23.526], [1.04, 9.123, 23.53], [4.664, 4.557, 17.781], [4.474, 2.212, 12.687], [3.96, 3.7, 12.911], [8.681, 1.715, 15.553], [4.471, 1.043, 15.881], [0.502, 0.361, 13.135], [8.443, 5.175, 13.114], [9.627, 7.516, 11.07], [5.6, 8.126, 16.494], [0.896, 6.111, 14.534], [5.57, 7.677, 10.682], [9.644, 3.022, 17.828], [2.332, 0.586, 17.654], [0.275, 9.522, 15.762], [1.54, 3.584, 16.247]]}, "run_times": ["melt and quench of 2 cells with the learned potential PET-MAD, 64 runs (158 atoms): 2,095 to 4,221 s each on 4 vCPUs (AMD EPYC, Intel Xeon).", "r²SCAN relaxation, 125 runs (158 atoms): 93 to 1,151 s each on 16 vCPUs (AMD EPYC, Intel Xeon).", "HSE06 single point, 4 runs (158 atoms): 336 to 896 s each on 16 vCPUs (AMD EPYC, Intel Xeon)."]}